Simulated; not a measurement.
{"property": "capture of carriers at a defect's level", "host": "zinc-blende GaP", "formula": "GaP", "space_group": "F-43m", "defect": "Pt on a site of Ga", "symbol": "Pt_Ga", "level": "(-2/-3)", "series": ["Capture at the levels of Pt_Ga in zinc-blende GaP", "Capture at the (-2/-3) level of Pt_Ga in zinc-blende GaP, alone and with a neighbouring defect", "Capture at the (-2/-3) level of defects on a site of Ga in zinc-blende GaP", "Capture at the (-2/-3) level of Pt on a cation's site, in several hosts"], "method": "Every value is calculated by DFT, and not measured, in our plane-wave PAW DFT code. Each is under its method's name: the screened hybrid HSE06; DD-r²SCAN, which is r²SCAN with a share of 1/ε∞ = 0.107 of unscreened exact exchange; the middle-range hybrid HISS; or plain r²SCAN, whose gap is too narrow. The cell has 216 sites, on r²SCAN's lattice, with one mean-value k-point and smooth cutoffs centred on 330 eV (HSE06 and HISS) and 570 eV (DD-r²SCAN and r²SCAN). Each charge's start came from a search of many sites, shapes and spins in r²SCAN and HSE06. HSE06 relaxed those starts. To find two states that a downhill path joins, one charge's structure is then given the other charge and relaxed. Each method relaxed both states at those spins, and followed each along the line through the minima, with closed shells kept unpolarised. Lower electronic states were searched for at both minima's structures, and not at the other points. The points take a looser SCF tolerance than the default, which moved a test's energy by under 0.2 meV. Where the carrier leaves its orbital on the defect, the difference of the two curves is extended as a straight line. Levels have Kumagai and Oba's correction (Phys. Rev. B 89, 195205), and count from that method's own band edges. The ions beyond the cell are added, as a second vibration that a point charge displaces, to the relaxation energies, Huang–Rhys factors, light, barriers and cross-sections. Cross-sections follow Alkauskas, Yan and Van de Walle (Phys. Rev. B 90, 075202), on each method's anharmonic curves. All take HSE06's electron–phonon coupling with the bands within 26 meV of the edge, uncorrected for the cell's charge, and a point charge's Sommerfeld factor at HSE06's harmonic mean mass. That analysis is by our own code. There is no spin–orbit coupling, dispersion term, vibrational entropy or narrowing of the gap by vibrations.", "lab_check": {"result": "This kind missed most of the marks that were set before it was compared with measurements. Only its levels passed. The figures are HSE06's, mostly for Si, Ge and GaN, and no gate oxide or silicon nitride was checked.", "levels": "Passed in HSE06 and DD-r²SCAN, and missed in the other two. 55 of 57 were found, and missed by 0.13 eV on average (10% of the gap), and by up to 0.67. DD-r²SCAN's missed by 0.13, HISS's by 0.18 and r²SCAN's by 0.28. Differences within a host missed by 0.14 eV, which is 90% of their mean size, though those over 0.2 eV had the right sign in 93% of pairs. The only three in oxides (Ga₂O₃ and ZnO) were all about 0.4 eV too shallow (34 to 71% of their depth). HSE06's gaps of GaN and AlN are 8% too narrow, and the other hybrids' 5 to 16% too wide. Oxides' gaps may be further off.", "relaxation_energies": "Missed. 20 were too large by 0.17 eV on average (53% of the measured mean), as an offset and not a factor, and the other hybrids' were larger still. In GaN about 0.07 eV of that comes from how the measured ones are defined. Changes within a host were good to 28%, and those over 0.1 eV had the right sign in 96% of pairs. Ten phonon energies were 37% too low, largely as they leave out the ions beyond the cell.", "light": "Missed. All 16 energies were too low, by 0.45 eV on average (17%; DD-r²SCAN's missed by 12% and HISS's by 11%) and by up to 1.3 in ZnO, though changes over 0.2 eV within a host all had the right sign. Ten widths in GaN were within 11% on average, but their order was unreliable.", "cross_sections": "Missed badly. 30 of 44 got a value. The 16 that release under three times their relaxation energy were off by a median factor of 10, and by up to 10⁵. The other 14 were off by a median factor of about 6,000, and by up to 10¹⁰ or more, nearly all too low, as were all 7 at attractive centres.", "barriers": "Missed. The cross-sections' own had a value for only 11, which missed by 0.02 eV on average, or as much as their size. Of the 16 classical barriers on the curves, 8 were under 0.1 eV, and the rest were 0.12 to 2.3 eV. So a high barrier or a small cross-section here doesn't show that the real capture is slow."}, "known_error": "A random sample, of 69 levels of 25 defects, was repeated in HSE06 in a cell about twice as large, at one k-point. In gaps over 2 eV the levels moved by 0.3% of the gap on average, the relaxation energies by 1.5% of their mean and the barriers by 5% of theirs. In narrower gaps those were 1.3%, 7% and 27%, the last mostly in a few cases. Cross-sections typically moved under twofold, but at worst by over 10⁵ (in Ge). By the later, fuller set of those repeats, about one in nine distances between the minima, and one in seven Huang–Rhys factors, moved by 10% or more. Searching 26 crossings in all coordinates changed their barriers by about 20% of their mean, and lowered 5 by over 0.1 eV. In a small cell, VASP's HSE06 repeated 172 sums of the two relaxation energies to 0.3% of their mean in the wider gaps, and to 0.5% in the narrower. In one more it ended in another electronic state, and was 55% higher. A barrier that rests on an extended curve is rough. Searching 47 defects again, with three times the random moves, found a state that was over 0.1 eV lower at 5 of their 154 stable charges (3%), all in oxides.", "definitions": "Q is the mass-weighted distance along the straight line from the higher charge's minimum (x = 0) to the lower's (x = 1). A charge's relaxation energy is its energy at the other's structure above its own minimum. Its phonon energy is from the cell's curvature along Q about that minimum, and its Huang–Rhys factor counts the phonons in its relaxation. A barrier on the curves is the least classical energy at which the two states meet, with the carrier at its band's edge. Tunnelling or a crossing off the line can make a real activation energy far lower, and a repulsive centre's field adds to it. Marcus's is (released − λ)²/4λ, for the mean relaxation energy λ, where the two are within twofold. A capture is inverted if it releases more than the final charge's relaxation energy. Light's energies are vertical ones, between the level and that band's edge. They're given where they lie in the gap and both charges keep the carrier on the defect, and don't show that it glows. A width is at half height, for a Gaussian. It takes one vibration along the line for all those in the cell, and so is narrower than they would give wherever soft and stiff ones both take part. A cross-section is for direct capture by many phonons alone, into one final structure, and is the coefficient over √(3kT/m), with the density-of-states mass. It leaves out capture through excited or hydrogen-like states, other vibrations, Auger capture and light, so a real one can be far larger. The carrier is taken to be in its band, though many oxides trap holes by themselves. A host's atom between the sites, with an empty site beside it, has sometimes just swung aside by about 1 Å, with its bonds whole. A small v is a vacancy.", "notes_with_values_in_HSE06_unless_they_name_another_method": ["Some of these results are doubtful; see the notes after them."], "band_gap_eV": {"HSE06": 2.26, "DD-r²SCAN": 2.35, "HISS": 2.54, "r²SCAN": 1.85}, "level_above_valence_band_eV": {"HSE06": 2.07, "DD-r²SCAN": 2.1, "HISS": 2.4, "r²SCAN": 1.76}, "distance_between_the_minima_u½Å": {"HSE06": 2.47, "DD-r²SCAN": 2.38, "HISS": 2.38, "r²SCAN": 2.3}, "longest_move_of_an_atom_Å": {"HSE06": 0.11, "DD-r²SCAN": 0.1, "HISS": 0.11, "r²SCAN": 0.1}, "part_of_each_relaxation_energy_from_ions_beyond_the_cell_eV": 0.02, "states": [{"charge": -2, "net_spin_μB": 1, "structure_in_HSE06": "One Pt lies on a 4-fold site of Ga, with 4 P at 2.32 to 2.33 Å.", "relaxation_energy_eV": {"HSE06": 0.19, "DD-r²SCAN": 0.19, "HISS": 0.2, "r²SCAN": 0.17}, "phonon_energy_meV": {"HSE06": 15, "DD-r²SCAN": 16, "HISS": 16, "r²SCAN": 15}, "Huang_Rhys_factor": {"HSE06": 11.0, "DD-r²SCAN": 11.0, "HISS": 11.0, "r²SCAN": 9.9}}, {"charge": -3, "net_spin_μB": 0, "structure_in_HSE06": "One Pt lies on a 4-fold site of Ga, with 4 P at 2.30 Å.", "relaxation_energy_eV": {"HSE06": 0.17, "DD-r²SCAN": 0.17, "HISS": 0.18, "r²SCAN": 0.15}, "phonon_energy_meV": {"HSE06": 14, "DD-r²SCAN": 15, "HISS": 15, "r²SCAN": 14}, "Huang_Rhys_factor": {"HSE06": 11.0, "DD-r²SCAN": 10.0, "HISS": 11.0, "r²SCAN": 9.4}}], "electron_capture": {"reaction": "Pt_Ga(-2) + e⁻ → Pt_Ga(-3)", "centre": "repulsive", "energy_released_eV": {"HSE06": 0.18, "DD-r²SCAN": 0.26, "HISS": 0.14, "r²SCAN": 0.09}, "barrier_on_the_curves_eV": {"HSE06": 0.0, "DD-r²SCAN": 0.01, "HISS": 0.0, "r²SCAN": 0.01}, "Marcus's_barrier_eV": {"HSE06": 0.0, "DD-r²SCAN": 0.01, "HISS": 0.0, "r²SCAN": 0.01}, "emitted_light_eV": {"DD-r²SCAN": 0.09}, "absorbed_light_that_frees_the_carrier_eV": {"HSE06": 0.37, "DD-r²SCAN": 0.44, "HISS": 0.34, "r²SCAN": 0.25}, "direct_multiphonon_cross_section_at_300_K_cm²": {"HSE06": 3.5e-18, "DD-r²SCAN": 2.7e-18, "HISS": 2.1e-18, "r²SCAN": 1.4e-18}, "its_range_among_the_hybrids_in_decades": 0.2, "in_HSE06": {"coupling_eV_per_u½Å": 0.0067, "coupling_taken_at": "Pt_Ga(-3)", "Sommerfeld_factor_at_300_K": 0.0011, "coefficient_at_300_K_cm³_per_s": 6.6e-11, "cross_section_cm²": {"150 K": 5.7e-19, "450 K": 7.3e-18}, "its_activation_energy_near_300_K_eV": 0.05}}, "hole_capture": {"reaction": "Pt_Ga(-3) + h⁺ → Pt_Ga(-2)", "centre": "attractive", "energy_released_eV": {"HSE06": 2.07, "DD-r²SCAN": 2.1, "HISS": 2.4, "r²SCAN": 1.76}, "barrier_rests_on_an_extended_curve_in": "HSE06, DD-r²SCAN, HISS and r²SCAN", "barrier_on_the_curves_eV": {"HSE06": "over 2.5", "DD-r²SCAN": "over 2.5", "HISS": "over 2.5", "r²SCAN": "over 2.5"}, "Marcus's_barrier_eV": {"HSE06": "over 2.5", "DD-r²SCAN": "over 2.5", "HISS": "over 2.5", "r²SCAN": "over 2.5"}, "emitted_light_eV": {"HSE06": 1.89, "DD-r²SCAN": 1.91, "HISS": 2.2, "r²SCAN": 1.59}, "its_width_at_0_K_eV": {"HSE06": 0.14, "DD-r²SCAN": 0.14, "HISS": 0.15, "r²SCAN": 0.14}, "absorbed_light_that_frees_the_carrier_eV": {"HSE06": 2.24, "DD-r²SCAN": 2.26}, "doubts_on_the_cross_section": "In HSE06 the capture releases over three times its relaxation energy, where one vibration gives far too little, and other routes usually take over. An attractive centre often captures much faster through its hydrogen-like states.", "direct_multiphonon_cross_section_at_300_K_cm²": {"HSE06": "under 1e-24", "DD-r²SCAN": "under 1e-24", "HISS": "under 1e-24", "r²SCAN": "under 1e-24"}, "in_HSE06": {"coupling_eV_per_u½Å": 0.012, "coupling_taken_at": "Pt_Ga(-2)", "Sommerfeld_factor_at_300_K": 20.0}}, "agreement_between_methods": {"the_level_lies": {"in the gap's upper half": "HSE06, DD-r²SCAN, HISS and r²SCAN"}, "the_lower_barrier_on_the_curves_is": {"the electron's": "HSE06, DD-r²SCAN, HISS and r²SCAN"}, "the_electron's_capture_is": {"inverted": "HSE06 and DD-r²SCAN", "not inverted": "HISS and r²SCAN"}, "the_hole's_capture_is": {"inverted": "HSE06, DD-r²SCAN, HISS and r²SCAN"}, "range_of_λ_among_the_hybrids_as_percent_of_its_mean": 9}, "atoms_in_HSE06": {"orbital_that_takes_the_carrier": "By Löwdin's projections at x = 0.5 and one k-point, which can make like atoms differ, it has 34% on Pt1 (mostly d) and 23% on P1 (mostly p), and 4% on the half of the atoms that is furthest from the defect.", "bonds_and_near_distances_that_change_most_Å_from_-2_to_-3": ["Ga3–P1 2.342 → 2.303", "Ga4–P1 2.342 → 2.303", "Ga5–P1 2.334 → 2.302", "Ga1–P2 2.335 → 2.303", "Ga2–P3 2.335 → 2.303", "P4–Pt1 2.326 → 2.295"], "columns": "atom | place at x = 0, in Å from the defect's middle | move to x = 1, in Å | moments at x = 0 and 1, in μB | Bader charges likewise", "nearest_atoms": ["Pt1 | 0.00 0.00 0.00 | -0.06 -0.06 0.06 | 0.40 0.00 | -0.43 -0.56", "P1 | -1.32 -1.34 1.34 | -0.07 -0.04 0.04 | 0.16 0.00 | -0.62 -0.70", "P2 | 1.26 1.27 1.47 | 0.01 0.00 -0.09 | 0.05 0.00 | -0.72 -0.70", "P3 | 1.26 -1.47 -1.27 | 0.01 0.09 0.00 | 0.05 0.00 | -0.72 -0.70", "P4 | -1.46 1.28 -1.28 | 0.07 -0.02 0.02 | 0.03 0.00 | -0.74 -0.69", "Ga1 | 2.61 2.62 0.12 | 0.02 0.01 0.00 | 0.03 0.00 | 0.95 0.94", "Ga2 | 2.61 -0.12 -2.62 | 0.02 0.00 -0.01 | 0.03 0.00 | 0.95 0.94", "Ga3 | -2.73 -2.73 0.08 | -0.03 -0.02 0.04 | 0.02 0.00 | 0.95 0.94", "Ga4 | -2.73 -0.08 2.73 | -0.03 -0.04 0.02 | 0.02 0.00 | 0.95 0.94", "Ga5 | -0.08 -2.74 2.74 | -0.04 -0.01 0.01 | 0.01 0.00 | 0.94 0.94"]}, "curves_in_HSE06": {"columns": "x | Q in u½Å | the cell's energy in eV above its own minimum, of Pt_Ga(-2) | of Pt_Ga(-3). Brackets mark a point that the curve leaves out, as one charge's electrons are changing their state there or before it, and a dash one that wasn't obtained.", "points": ["-3.95 | -9.77 | 2.577 | (3.200)", "-2.87 | -7.08 | 1.389 | 1.998", "-1.87 | -4.62 | 0.598 | 1.129", "-0.91 | -2.25 | 0.142 | 0.514", "0.00 | 0.00 | 0.000 | 0.144", "0.25 | 0.62 | 0.011 | 0.082", "0.50 | 1.24 | 0.042 | 0.036", "0.75 | 1.85 | 0.094 | 0.009", "1.00 | 2.47 | 0.166 | 0.000", "1.98 | 4.88 | (0.331) | 0.143", "3.00 | 7.41 | – | 0.601", "4.05 | 10.00 | – | 1.395", "5.17 | 12.78 | – | 2.590"]}, "host_crystal": {"primitive_cell_Å": ["2.7260 -2.7260 0.0000", "-2.7260 0.0000 -2.7260", "2.7260 2.7260 0.0000"], "supercell_matrix": [[-3, -6, -3], [-3, 0, 3], [-3, 0, -3]], "nearest_image_Å": 16.4, "means_over_directions_in_r²SCAN": {"optical_permittivity": 9.38, "static_permittivity": 11.4, "mean_longitudinal_optical_phonon_meV": 49}, "masses_of_one_band_and_valley_in_HSE06": {"electron": {"density_of_states": 0.38, "harmonic_mean": 0.3}, "hole": {"density_of_states": 0.66, "harmonic_mean": 0.23}}}, "notes_on_the_results": {"notes_with_values_in_HSE06_unless_they_name_another_method": ["In this host bonds that should be equal can come out slightly unequal. "]}, "run_times": ["HSE06 relaxation and search for lower electronic states in our DFT code, 3 runs (216 atoms): 29 to 44 s each on one H100.", "HSE06 in our DFT code: both charges' relaxations, the points of both curves, and the searches for lower electronic states (216 atoms): 338 s on one H100.", "HSE06 relaxation of the perfect supercell, and band edges in the primitive cell, in our DFT code (216 atoms): 15 s on one H200.", "HSE06 electron–phonon couplings with the band edges in our DFT code (216 atoms): 307 s on one H100.", "DD-r²SCAN in our DFT code: both charges' relaxations, the points of both curves, and the searches for lower electronic states (216 atoms): 767 s on one H100.", "DD-r²SCAN relaxation of the perfect supercell, and band edges in the primitive cell, in our DFT code (216 atoms): 18 s on one H100.", "HISS in our DFT code: both charges' relaxations, the points of both curves, and the searches for lower electronic states (216 atoms): 404 s on one H100.", "HISS relaxation of the perfect supercell, and band edges in the primitive cell, in our DFT code (216 atoms): 50 s on one H200.", "r²SCAN in our DFT code: both charges' relaxations, the points of both curves, and the searches for lower electronic states (216 atoms): 4,337 s on 32 vCPUs (AMD EPYC 9755).", "r²SCAN relaxation of the perfect supercell, and band edges in the primitive cell, in our DFT code (216 atoms): 66 s on 32 vCPUs (AMD EPYC 9755)."]}